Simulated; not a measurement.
{"formula": "AgCuAl2S4", "space_group": "I-42m", "property": "Bader charges", "method": {"name": "r²SCAN, with Bader's analysis of the density", "program": "our DFT code", "known_error": "In our tests on over 100 crystals, our DFT code's and VASP's mean charges of an element differed by 0.01 e in the median, and by about 0.3 e at most, in perchlorates, where our DFT code's match a calculation with all the electrons."}, "notes": ["A Bader charge is not an oxidation state: in a salt it's usually smaller, and in an alloy it also counts how the atoms share the space.", "Our own script averages the atoms' charges, and gives any maximum of the density on a bond between two like atoms of a non-metal or metalloid to those atoms.", "The remaining notes are on the crystal's structure and ground state.", "r²SCAN puts Cu's and Ag's filled d levels too high, so such a compound's gap is typically 0.6 to 1.1 eV too narrow, and can close."], "structure": {"cell": {"a": 5.307, "c": 11.192}, "sites": [["Ag", "2a", 0, 0, 0], ["Cu", "2b", 0, 0, 0.5], ["Al", "4d", 0, 0.5, 0.25], ["S", "8i", 0.2329, 0.2329, 0.3651]], "relaxed_in": "r²SCAN", "starting_structure": "a calculated one from the Alexandria database"}, "values": {"mean_charges_e": {"Ag": 0.41, "Cu": 0.54, "Al": 2.33, "S": -1.4}, "mean_basin_volumes_Å3": {"Ag": 20.8, "Cu": 14.1, "Al": 5.4, "S": 28.0}}, "ground_state": {"method": "r²SCAN", "program": "our DFT code", "energy_above_hull_meV_per_atom": 39, "magnetic_order": "none"}, "run_times": {"this_property": ["Our DFT code, r²SCAN single point with Bader charges (8 atoms, 245 k-points): 6 s on 4 vCPUs (AMD EPYC)."]}}